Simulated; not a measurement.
{"formula": "RbAgTc2O8", "space_group": "C2/m", "property": "effective masses", "method": {"name": "r²SCAN without spin–orbit coupling or phonons, as the bare bands' conductivity masses, averaged over each edge's carriers at 300 K", "program": "The DFT code and BoltzTraP2 26.3.1"}, "notes": ["A carrier's mass is the harmonic mean over directions.", "The distance to the next band is the least at one k-point, among the states within 0.1 eV of the edge.", "Values are capped at 50 mₑ. A heavier mass is only rough, and the interpolation's noise can make it far too light.", "Coordinates of k are in the reciprocal axes of the conventional cell.", "The remaining notes are on the crystal's structure and ground state.", "r²SCAN puts Cu's and Ag's filled d levels too high, so such a compound's gap is typically 0.8 to 1.5 eV too narrow, and can close."], "caution": "Some of these results are doubtful; see the notes after them.", "structure": {"cell": {"a": 10.53, "b": 5.789, "c": 7.222, "beta": 113.66}, "sites": [["Rb", "2a", 0, 0, 0], ["Ag", "2d", 0, 0.5, 0.5], ["Tc", "4i", 0.2149, 0, 0.6773], ["O", "4i", 0.1611, 0, 0.4201], ["O", "4i", 0.3924, 0, 0.7854], ["O", "8j", 0.1492, 0.2411, 0.7484]], "relaxed_in": "r²SCAN", "starting_structure": "a calculated one from the Alexandria database"}, "values": {"electron_mass_mₑ": 4.1, "electron_masses_by_direction_mₑ": {"along b": 3.3, "at 8° from a": 3.8, "at 8° from the normal to the ab plane": 6.1}, "electron_density_of_states_mass_mₑ": 6.1, "effective_density_of_conduction_states_at_300_K_per_cm3": 3.8e+20, "conduction_bottom_at": "zone-boundary point k = (0.5, 0.5, −0.5)", "distance_to_the_next_conduction_band_eV": 0.13, "hole_mass_mₑ": 6.4, "hole_masses_by_direction_mₑ": {"along b": 2.3, "at 5° from c": 48, "at 5° from the normal to the bc plane": "over 50"}, "hole_density_of_states_mass_mₑ": 11, "effective_density_of_valence_states_at_300_K_per_cm3": 9.5e+20, "valence_top_at": "zone-boundary point k = (0.5, 0.5, 0)", "distance_to_the_next_valence_band_eV": 0.49}, "ground_state": {"method": "r²SCAN", "program": "dft", "energy_above_hull_meV_per_atom": 30, "magnetic_order": "none"}, "notes_on_the_results": {"notes": ["Holes, whose edge lies at the zone-boundary point k = (0.5, 0.5, 0): 2.30 mₑ along b, 48.1 at 5° from c and 74 at 5° from the normal to the bc plane, with a harmonic mean of 6.39. Their density-of-states mass, with all bands and valleys, is 11.3 mₑ. At the edge's own wavevector, the next band lies 0.65 eV lower. Among the states within 0.1 eV of the edge, that vertical distance falls to about 0.49 eV.", "The remaining notes are on the crystal's structure and ground state.", "The crystal's relaxation moved far from the starting structure."], "on_the_method": {"known_error": "We have no test on bands as narrow as its electrons' and holes', whose masses depend strongly on the functional, and whose real carriers often hop as small polarons."}}, "run_times": {"this_property": ["r²SCAN single point with band energies, 2 runs (12 atoms, 48 k-points): 10 s (bands at 20 k-points) and 17 s (bands at 72 k-points) on 4 vCPUs (Intel Xeon).", "r²SCAN single point with band energies, 3 runs (12 atoms, 48 k-points): from 8 s to 22 s (both of those: bands at 320 k-points) on 16 vCPUs, summing to 41 s.", "BoltzTraP2, band interpolation and Boltzmann transport (12 atoms, 4 bands, 341 irreducible k-points): 5 s on 4 vCPUs (AMD EPYC).", "Together these used 13 vCPU-minutes."]}}